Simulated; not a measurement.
{"material": "amorphous La₀.₆Zr₀.₄O₁.₇ on GaN", "family": "amorphous insulators on GaN and silicon carbide", "design": {"channel": "GaN", "host": "La", "guest": "Zr", "share": 0.4, "nitrogen": 0}, "what": "one periodic stack of amorphous La₀.₆Zr₀.₄O₁.₇ and GaN(0001), with two interfaces", "formula": "Ga120La22Zr15H18N120O72", "method": "Quenched from the melt with the learned potential PET-MAD, and partly relaxed in r²SCAN with the channel's inner planes held. The barriers use this stack's line-up, HSE06 edges for the channel, and dielectric-dependent PBE0 edges for the vibrating glass. The channel is two mirrored halves, whose backs are capped with hydrogen and face each other across a gap.", "check_against_measurements": {"summary": "Barriers for holes were compared with 18 photoemission values from three groups, mostly of simple oxides on GaN. A change of insulator within one group's values was 0.63 eV off, against 1.03 eV for predicting no change, but among the metal oxides alone it was hardly better than predicting no change. Barriers for electrons failed the same check (1.6 eV off, no better than no change), and oxynitrides, the interface's own dipole and the other properties are unchecked.", "properties": {"barrier for holes": {"bar": "missed, with an error in a change of 0.63 eV, where 0.5 was allowed and predicting no change gives 1.03", "least_change_taken_as_resolved": "0.65 eV"}}, "failed": {"barrier for electrons": "an error in a change of 1.63 eV, against a bar of 0.50 and 1.60 for predicting no change"}}, "known_limit": "Against 12 measured cases on GaN and SiC, ten of this method's conduction edges were within about 0.8 eV, as often high as low. MgO's was about 3 eV too low, and that of an oxide of Al and Ti 1.5 eV too high. So a change in the barrier for electrons between insulators was no better than predicting none.", "caveats": ["By our own rule, a cell is partly crystallised if its cations' strongest Bragg peak is over half a perfect crystal's. Glassy ones have 0.15 to 0.4 of it, and some lie between.", "The hybrid's gaps of these glasses can miss those of real films by about 2 eV either way. Silica's is 9.9 eV against a measured 8.9 (Afanas'ev and Stesmans, 2000), and MgO's barriers on GaN are 2.3 eV for holes and 0.1 for electrons, against a measured 1.2 and 2.8 (Supardan and colleagues, 2019)."], "against_photoemission": "This very pair wasn't compared. In the check's La₂O₃ on GaN, the barrier for holes is 0.97 eV below one group's measured value. This design may miss by another amount.", "quench_ps": 13.8, "partly_crystallised": false, "strongest_bragg_peak_of_the_cations": 0.247, "barriers_ev": {"electrons": 1.928, "holes": 0.469}, "r2scan_gap_at_one_k_point_ev": 2.303, "largest_force_left_ev_angstrom": 0.221, "structure_from_learned_potential": {"lattice_angstrom": [[9.567, 5.524, 0.0], [-9.567, 5.524, 0.0], [0.0, 0.0, 46.457]], "sites_fractional": [["Ga", 0.0021, 0.5058, 0.6053], ["Ga", 0.1644, 0.8432, 0.6037], ["Ga", 0.9983, 0.0016, 0.5887], ["Ga", 0.1575, 0.3257, 0.6036], ["Ga", 0.3319, 0.6614, 0.6071], ["Ga", 0.3356, 0.169, 0.6046], ["Ga", 0.4997, 0.4999, 0.6041], ["Ga", 0.6671, 0.8328, 0.6028], ["Ga", 0.4898, 0.9913, 0.606], ["Ga", 0.6677, 0.3332, 0.6026], ["Ga", 0.833, 0.6688, 0.603], ["Ga", 0.8287, 0.1688, 0.6083], ["N", 0.1697, 0.6741, 0.5918], ["N", 0.333, 0.0037, 0.5901], ["N", 0.1701, 0.1669, 0.5882], ["N", 0.3288, 0.4944, 0.5912], ["N", 0.4968, 0.8278, 0.5909], ["N", 0.5002, 0.3346, 0.59], ["N", 0.6643, 0.6654, 0.5893], ["N", 0.8315, 0.0054, 0.5897], ["N", 0.6605, 0.1602, 0.5914], ["N", 0.8349, 0.5027, 0.5901], ["N", 0.9977, 0.8328, 0.5872], ["N", 0.9935, 0.3337, 0.5912], ["Ga", 0.1677, 0.6673, 0.5491], ["Ga", 0.3341, 0.0008, 0.5483], ["Ga", 0.1725, 0.1717, 0.5461], ["Ga", 0.3335, 0.5005, 0.5488], ["Ga", 0.498, 0.8321, 0.5488], ["Ga", 0.5005, 0.334, 0.5481], ["Ga", 0.666, 0.666, 0.5478], ["Ga", 0.8277, 0.0011, 0.5467], ["Ga", 0.6654, 0.1651, 0.5491], ["Ga", 0.834, 0.4999, 0.5482], ["Ga", 0.0001, 0.8289, 0.5456], ["Ga", 0.9981, 0.3332, 0.5489], ["N", 0.0, 0.5, 0.5343], ["N", 0.1667, 0.8333, 0.5343], ["N", 0.0, 0.0, 0.5343], ["N", 0.1667, 0.3333, 0.5343], ["N", 0.3333, 0.6667, 0.5343], ["N", 0.3333, 0.1667, 0.5343], ["N", 0.5, 0.5, 0.5343], ["N", 0.6667, 0.8333, 0.5343], ["N", 0.5, 0.0, 0.5343], ["N", 0.6667, 0.3333, 0.5343], ["N", 0.8333, 0.6667, 0.5343], ["N", 0.8333, 0.1667, 0.5343], ["Ga", 0.0, 0.5, 0.4921], ["Ga", 0.1667, 0.8333, 0.4921], ["Ga", 0.0, 0.0, 0.4921], ["Ga", 0.1667, 0.3333, 0.4921], ["Ga", 0.3333, 0.6667, 0.4921], ["Ga", 0.3333, 0.1667, 0.4921], ["Ga", 0.5, 0.5, 0.4921], ["Ga", 0.6667, 0.8333, 0.4921], ["Ga", 0.5, 0.0, 0.4921], ["Ga", 0.6667, 0.3333, 0.4921], ["Ga", 0.8333, 0.6667, 0.4921], ["Ga", 0.8333, 0.1667, 0.4921], ["N", 0.1667, 0.6667, 0.4784], ["N", 0.3333, 1.0, 0.4784], ["N", 0.1667, 0.1667, 0.4784], ["N", 0.3333, 0.5, 0.4784], ["N", 0.5, 0.8333, 0.4784], ["N", 0.5, 0.3333, 0.4784], ["N", 0.6667, 0.6667, 0.4784], ["N", 0.8333, 1.0, 0.4784], ["N", 0.6667, 0.1667, 0.4784], ["N", 0.8333, 0.5, 0.4784], ["N", 0.0, 0.8333, 0.4784], ["N", 1.0, 0.3333, 0.4784], ["Ga", 0.1667, 0.6667, 0.4362], ["Ga", 0.3333, 1.0, 0.4362], ["Ga", 0.1667, 0.1667, 0.4362], ["Ga", 0.3333, 0.5, 0.4362], ["Ga", 0.5, 0.8333, 0.4362], ["Ga", 0.5, 0.3333, 0.4362], ["Ga", 0.6667, 0.6667, 0.4362], ["Ga", 0.8333, 1.0, 0.4362], ["Ga", 0.6667, 0.1667, 0.4362], ["Ga", 0.8333, 0.5, 0.4362], ["Ga", 0.0, 0.8333, 0.4362], ["Ga", 1.0, 0.3333, 0.4362], ["N", 0.0, 0.5, 0.4225], ["N", 0.1667, 0.8333, 0.4225], ["N", 0.0, 0.0, 0.4225], ["N", 0.1667, 0.3333, 0.4225], ["N", 0.3333, 0.6667, 0.4225], ["N", 0.3333, 0.1667, 0.4225], ["N", 0.5, 0.5, 0.4225], ["N", 0.6667, 0.8333, 0.4225], ["N", 0.5, 0.0, 0.4225], ["N", 0.6667, 0.3333, 0.4225], ["N", 0.8333, 0.6667, 0.4225], ["N", 0.8333, 0.1667, 0.4225], ["Ga", 0.0, 0.5, 0.3803], ["Ga", 0.1667, 0.8333, 0.3803], ["Ga", 0.0, 0.0, 0.3803], ["Ga", 0.1667, 0.3333, 0.3803], ["Ga", 0.3333, 0.6667, 0.3803], ["Ga", 0.3333, 0.1667, 0.3803], ["Ga", 0.5, 0.5, 0.3803], ["Ga", 0.6667, 0.8333, 0.3803], ["Ga", 0.5, 0.0, 0.3803], ["Ga", 0.6667, 0.3333, 0.3803], ["Ga", 0.8333, 0.6667, 0.3803], ["Ga", 0.8333, 0.1667, 0.3803], ["N", 0.1667, 0.6667, 0.3666], ["N", 0.3333, 1.0, 0.3666], ["N", 0.1667, 0.1667, 0.3666], ["N", 0.3333, 0.5, 0.3666], ["N", 0.5, 0.8333, 0.3666], ["N", 0.5, 0.3333, 0.3666], ["N", 0.6667, 0.6667, 0.3666], ["N", 0.8333, 1.0, 0.3666], ["N", 0.6667, 0.1667, 0.3666], ["N", 0.8333, 0.5, 0.3666], ["N", 0.0, 0.8333, 0.3666], ["N", 1.0, 0.3333, 0.3666], ["H", 0.3333, 1.0, 0.3446], ["H", 0.1667, 0.1667, 0.3446], ["H", 0.3333, 0.5, 0.3446], ["H", 0.5, 0.8333, 0.3446], ["H", 0.6667, 0.6667, 0.3446], ["H", 0.6667, 0.1667, 0.3446], ["H", 0.8333, 0.5, 0.3446], ["H", 0.0, 0.8333, 0.3446], ["H", 1.0, 0.3333, 0.3446], ["Ga", 0.9973, 0.4913, 0.0017], ["Ga", 0.1654, 0.8317, 0.0117], ["Ga", 0.0027, 0.0003, 0.9967], ["Ga", 0.1665, 0.3293, 0.9977], ["Ga", 0.3296, 0.6697, 0.9992], ["Ga", 0.3398, 0.1613, 0.9989], ["Ga", 0.5017, 0.4937, 0.9972], ["Ga", 0.6718, 0.829, 0.0009], ["Ga", 0.5018, 0.9945, 0.0096], ["Ga", 0.6698, 0.3339, 0.9987], ["Ga", 0.8372, 0.6624, 0.9982], ["Ga", 0.8343, 0.1586, 0.9981], ["N", 0.1642, 0.6631, 0.0157], ["N", 0.3356, 0.9963, 0.0163], ["N", 0.1715, 0.1629, 0.0123], ["N", 0.3345, 0.5016, 0.0113], ["N", 0.5021, 0.8275, 0.0148], ["N", 0.5018, 0.3299, 0.0133], ["N", 0.6687, 0.6597, 0.0129], ["N", 0.8368, 0.9968, 0.0138], ["N", 0.6684, 0.1641, 0.0133], ["N", 0.834, 0.4964, 0.0144], ["N", 0.9991, 0.8341, 0.014], ["N", 0.9986, 0.3248, 0.0138], ["Ga", 0.1665, 0.6631, 0.0577], ["Ga", 0.3344, 0.0027, 0.0587], ["Ga", 0.1667, 0.1661, 0.0546], ["Ga", 0.3337, 0.4991, 0.0544], ["Ga", 0.5004, 0.8299, 0.0572], ["Ga", 0.5007, 0.3339, 0.0552], ["Ga", 0.6664, 0.6644, 0.0551], ["Ga", 0.8343, 0.0003, 0.0555], ["Ga", 0.6705, 0.17, 0.0564], ["Ga", 0.8333, 0.5, 0.0559], ["Ga", 0.9955, 0.8337, 0.0567], ["Ga", 0.0003, 0.3313, 0.0556], ["N", 0.0, 0.5, 0.0697], ["N", 0.1667, 0.8333, 0.0697], ["N", 0.0, 0.0, 0.0697], ["N", 0.1667, 0.3333, 0.0697], ["N", 0.3333, 0.6667, 0.0697], ["N", 0.3333, 0.1667, 0.0697], ["N", 0.5, 0.5, 0.0697], ["N", 0.6667, 0.8333, 0.0697], ["N", 0.5, 0.0, 0.0697], ["N", 0.6667, 0.3333, 0.0697], ["N", 0.8333, 0.6667, 0.0697], ["N", 0.8333, 0.1667, 0.0697], ["Ga", 0.0, 0.5, 0.1118], ["Ga", 0.1667, 0.8333, 0.1118], ["Ga", 0.0, 0.0, 0.1118], ["Ga", 0.1667, 0.3333, 0.1118], ["Ga", 0.3333, 0.6667, 0.1118], ["Ga", 0.3333, 0.1667, 0.1118], ["Ga", 0.5, 0.5, 0.1118], ["Ga", 0.6667, 0.8333, 0.1118], ["Ga", 0.5, 0.0, 0.1118], ["Ga", 0.6667, 0.3333, 0.1118], ["Ga", 0.8333, 0.6667, 0.1118], ["Ga", 0.8333, 0.1667, 0.1118], ["N", 0.1667, 0.6667, 0.1256], ["N", 0.3333, 1.0, 0.1256], ["N", 0.1667, 0.1667, 0.1256], ["N", 0.3333, 0.5, 0.1256], ["N", 0.5, 0.8333, 0.1256], ["N", 0.5, 0.3333, 0.1256], ["N", 0.6667, 0.6667, 0.1256], ["N", 0.8333, 1.0, 0.1256], ["N", 0.6667, 0.1667, 0.1256], ["N", 0.8333, 0.5, 0.1256], ["N", 0.0, 0.8333, 0.1256], ["N", 1.0, 0.3333, 0.1256], ["Ga", 0.1667, 0.6667, 0.1677], ["Ga", 0.3333, 1.0, 0.1677], ["Ga", 0.1667, 0.1667, 0.1677], ["Ga", 0.3333, 0.5, 0.1677], ["Ga", 0.5, 0.8333, 0.1677], ["Ga", 0.5, 0.3333, 0.1677], ["Ga", 0.6667, 0.6667, 0.1677], ["Ga", 0.8333, 1.0, 0.1677], ["Ga", 0.6667, 0.1667, 0.1677], ["Ga", 0.8333, 0.5, 0.1677], ["Ga", 0.0, 0.8333, 0.1677], ["Ga", 1.0, 0.3333, 0.1677], ["N", 0.0, 0.5, 0.1815], ["N", 0.1667, 0.8333, 0.1815], ["N", 0.0, 0.0, 0.1815], ["N", 0.1667, 0.3333, 0.1815], ["N", 0.3333, 0.6667, 0.1815], ["N", 0.3333, 0.1667, 0.1815], ["N", 0.5, 0.5, 0.1815], ["N", 0.6667, 0.8333, 0.1815], ["N", 0.5, 0.0, 0.1815], ["N", 0.6667, 0.3333, 0.1815], ["N", 0.8333, 0.6667, 0.1815], ["N", 0.8333, 0.1667, 0.1815], ["Ga", 0.0, 0.5, 0.2236], ["Ga", 0.1667, 0.8333, 0.2236], ["Ga", 0.0, 0.0, 0.2236], ["Ga", 0.1667, 0.3333, 0.2236], ["Ga", 0.3333, 0.6667, 0.2236], ["Ga", 0.3333, 0.1667, 0.2236], ["Ga", 0.5, 0.5, 0.2236], ["Ga", 0.6667, 0.8333, 0.2236], ["Ga", 0.5, 0.0, 0.2236], ["Ga", 0.6667, 0.3333, 0.2236], ["Ga", 0.8333, 0.6667, 0.2236], ["Ga", 0.8333, 0.1667, 0.2236], ["N", 0.1667, 0.6667, 0.2374], ["N", 0.3333, 1.0, 0.2374], ["N", 0.1667, 0.1667, 0.2374], ["N", 0.3333, 0.5, 0.2374], ["N", 0.5, 0.8333, 0.2374], ["N", 0.5, 0.3333, 0.2374], ["N", 0.6667, 0.6667, 0.2374], ["N", 0.8333, 1.0, 0.2374], ["N", 0.6667, 0.1667, 0.2374], ["N", 0.8333, 0.5, 0.2374], ["N", 0.0, 0.8333, 0.2374], ["N", 1.0, 0.3333, 0.2374], ["H", 0.3333, 1.0, 0.2594], ["H", 0.1667, 0.1667, 0.2594], ["H", 0.3333, 0.5, 0.2594], ["H", 0.5, 0.8333, 0.2594], ["H", 0.6667, 0.6667, 0.2594], ["H", 0.6667, 0.1667, 0.2594], ["H", 0.8333, 0.5, 0.2594], ["H", 0.0, 0.8333, 0.2594], ["H", 1.0, 0.3333, 0.2594], ["O", 0.6363, 0.447, 0.7913], ["O", 0.5399, 0.2307, 0.8344], ["O", 0.02, 0.584, 0.7055], ["Zr", 0.943, 0.8872, 0.7839], ["O", 0.8364, 0.228, 0.8401], ["O", 0.4433, 0.9368, 0.644], ["O", 0.5208, 0.5062, 0.6447], ["O", 0.3646, 0.1253, 0.9617], ["O", 0.8518, 0.7201, 0.6406], ["O", 0.4273, 0.2493, 0.7533], ["Zr", 0.7679, 0.7449, 0.864], ["La", 0.3867, 0.2397, 0.8007], ["O", 0.1981, 0.8747, 0.7133], ["O", 0.3447, 0.1928, 0.6443], ["Zr", 0.374, 0.8123, 0.8735], ["O", 0.7992, 0.3768, 0.7345], ["La", 0.5974, 0.4578, 0.7369], ["La", 0.8505, 0.3811, 0.6761], ["O", 0.4954, 0.5658, 0.7589], ["O", 0.5637, 0.9906, 0.8587], ["O", 0.3079, 0.6224, 0.6464], ["O", 0.0132, 0.5274, 0.6448], ["La", 0.2507, 0.536, 0.7948], ["O", 0.7492, 0.7509, 0.9085], ["Zr", 0.5136, 0.3248, 0.6664], ["Zr", 0.0062, 0.4427, 0.7407], ["O", 0.7167, 0.1492, 0.7852], ["O", 0.7614, 0.2402, 0.9024], ["O", 0.2774, 0.1775, 0.8692], ["La", 0.5327, 0.9595, 0.8098], ["O", 0.7893, 0.5542, 0.867], ["O", 0.5122, 0.2701, 0.9053], ["La", 0.2813, 0.1182, 0.7177], ["O", 0.3984, 0.9844, 0.9007], ["O", 0.2104, 0.6034, 0.747], ["Zr", 0.9276, 0.2262, 0.8008], ["O", 0.0291, 0.6319, 0.8328], ["O", 0.9419, 0.5527, 0.9126], ["La", 0.6116, 0.1423, 0.7418], ["O", 0.2932, 0.7678, 0.792], ["La", 0.7142, 0.4973, 0.9259], ["O", 0.3995, 0.3572, 0.6986], ["Zr", 0.0015, 0.6626, 0.8746], ["O", 0.9926, 0.8356, 0.8701], ["Zr", 0.1612, 0.8121, 0.8128], ["Zr", 0.2804, 0.8209, 0.7487], ["La", 0.5766, 0.1116, 0.9362], ["O", 0.8184, 0.7425, 0.8159], ["O", 0.0269, 0.2666, 0.7575], ["Zr", 0.9692, 0.1325, 0.7243], ["O", 0.1206, 0.9783, 0.8111], ["O", 0.574, 0.727, 0.6939], ["La", 0.1082, 0.7159, 0.9439], ["O", 0.8779, 0.6609, 0.9604], ["O", 0.8999, 0.0299, 0.7981], ["La", 0.9796, 0.3284, 0.9302], ["O", 0.1194, 0.2621, 0.6406], ["O", 0.3983, 0.4489, 0.8108], ["O", 0.6739, 0.3416, 0.6421], ["O", 0.5676, 0.7809, 0.7935], ["O", 0.0757, 0.7888, 0.7701], ["La", 0.2886, 0.2425, 0.9304], ["La", 0.6172, 0.9583, 0.6725], ["La", 0.3535, 0.4895, 0.8618], ["O", 0.4612, 0.8877, 0.7263], ["O", 0.7071, 0.5279, 0.6903], ["O", 0.0205, 0.3327, 0.7049], ["O", 0.6613, 0.9651, 0.9133], ["O", 0.6903, 0.3301, 0.9599], ["O", 0.1063, 0.1419, 0.6934], ["O", 0.9446, 0.1177, 0.9014], ["La", 0.2418, 0.4085, 0.6746], ["O", 0.7623, 0.0474, 0.7204], ["La", 0.2015, 0.7389, 0.6674], ["O", 0.8188, 0.1381, 0.9587], ["La", 0.0488, 0.0743, 0.8507], ["O", 0.3276, 0.7256, 0.9617], ["O", 0.8039, 0.9398, 0.8576], ["La", 0.4625, 0.6529, 0.935], ["O", 0.872, 0.851, 0.6901], ["Zr", 0.4334, 0.1362, 0.8717], ["O", 0.142, 0.878, 0.6422], ["O", 0.1887, 0.7196, 0.8952], ["La", 0.7784, 0.4152, 0.8236], ["La", 0.0092, 0.9874, 0.654], ["O", 0.0295, 0.0033, 0.7449], ["O", 0.668, 0.8235, 0.9617], ["La", 0.9482, 0.7414, 0.7214], ["Zr", 0.7591, 0.0905, 0.8772], ["O", 0.9868, 0.9837, 0.9574], ["O", 0.5335, 0.2016, 0.6975], ["O", 0.0375, 0.5054, 0.9635], ["O", 0.3083, 0.6575, 0.8415], ["O", 0.1576, 0.3125, 0.9588], ["O", 0.3128, 0.9287, 0.8417], ["O", 0.1132, 0.2927, 0.8233], ["O", 0.7847, 0.7318, 0.757], ["O", 0.5844, 0.6147, 0.846], ["Zr", 0.6887, 0.6788, 0.6671], ["Zr", 0.8183, 0.9415, 0.9319], ["O", 0.4565, 0.7048, 0.889], ["O", 0.3085, 0.4339, 0.9085], ["O", 0.5033, 0.4786, 0.9574], ["O", 0.9805, 0.4309, 0.7874], ["Zr", 0.6056, 0.6176, 0.801], ["La", 0.6059, 0.7926, 0.741], ["O", 0.3983, 0.0093, 0.7703], ["O", 0.6935, 0.8449, 0.6419], ["O", 0.8022, 0.1541, 0.6478]]}, "structure_after_r2scan": {"lattice_angstrom": [[9.567, 5.524, 0.0], [-9.567, 5.524, 0.0], [0.0, 0.0, 46.457]], "sites_fractional": [["Ga", 0.0053, 0.5057, 0.6059], ["Ga", 0.1634, 0.8421, 0.6031], ["Ga", 0.9946, 0.996, 0.5901], ["Ga", 0.1604, 0.3299, 0.6032], ["Ga", 0.3334, 0.6667, 0.6079], ["Ga", 0.3348, 0.1682, 0.6049], ["Ga", 0.5004, 0.5021, 0.6046], ["Ga", 0.6647, 0.8304, 0.6024], ["Ga", 0.4917, 0.9951, 0.6061], ["Ga", 0.6648, 0.3308, 0.6042], ["Ga", 0.8304, 0.6604, 0.6037], ["Ga", 0.83, 0.1674, 0.6069], ["N", 0.1704, 0.6746, 0.5914], ["N", 0.3329, 0.0041, 0.5898], ["N", 0.1661, 0.1643, 0.589], ["N", 0.3304, 0.499, 0.5914], ["N", 0.497, 0.8306, 0.5908], ["N", 0.4989, 0.3347, 0.5903], ["N", 0.666, 0.665, 0.5892], ["N", 0.8297, 0.0019, 0.5891], ["N", 0.6614, 0.1617, 0.5912], ["N", 0.8343, 0.4961, 0.5904], ["N", 0.9933, 0.8277, 0.5877], ["N", 0.9953, 0.3337, 0.5907], ["Ga", 0.1679, 0.6672, 0.5492], ["Ga", 0.3344, 0.0011, 0.5484], ["Ga", 0.1713, 0.1707, 0.5467], ["Ga", 0.3339, 0.5014, 0.5491], ["Ga", 0.4978, 0.8325, 0.549], ["Ga", 0.5006, 0.3341, 0.5486], ["Ga", 0.6664, 0.6658, 0.548], ["Ga", 0.8282, 0.0008, 0.5467], ["Ga", 0.6653, 0.1656, 0.5492], ["Ga", 0.8337, 0.4986, 0.5486], ["Ga", 0.9994, 0.8284, 0.5461], ["Ga", 0.9983, 0.3336, 0.5489], ["N", 0.0, 0.5, 0.5343], ["N", 0.1667, 0.8333, 0.5343], ["N", 0.0, 0.0, 0.5343], ["N", 0.1667, 0.3333, 0.5343], ["N", 0.3333, 0.6667, 0.5343], ["N", 0.3333, 0.1667, 0.5343], ["N", 0.5, 0.5, 0.5343], ["N", 0.6667, 0.8333, 0.5343], ["N", 0.5, 0.0, 0.5343], ["N", 0.6667, 0.3333, 0.5343], ["N", 0.8333, 0.6667, 0.5343], ["N", 0.8333, 0.1667, 0.5343], ["Ga", 0.0, 0.5, 0.4921], ["Ga", 0.1667, 0.8333, 0.4921], ["Ga", 0.0, 0.0, 0.4921], ["Ga", 0.1667, 0.3333, 0.4921], ["Ga", 0.3333, 0.6667, 0.4921], ["Ga", 0.3333, 0.1667, 0.4921], ["Ga", 0.5, 0.5, 0.4921], ["Ga", 0.6667, 0.8333, 0.4921], ["Ga", 0.5, 0.0, 0.4921], ["Ga", 0.6667, 0.3333, 0.4921], ["Ga", 0.8333, 0.6667, 0.4921], ["Ga", 0.8333, 0.1667, 0.4921], ["N", 0.1667, 0.6667, 0.4784], ["N", 0.3333, 1.0, 0.4784], ["N", 0.1667, 0.1667, 0.4784], ["N", 0.3333, 0.5, 0.4784], ["N", 0.5, 0.8333, 0.4784], ["N", 0.5, 0.3333, 0.4784], ["N", 0.6667, 0.6667, 0.4784], ["N", 0.8333, 1.0, 0.4784], ["N", 0.6667, 0.1667, 0.4784], ["N", 0.8333, 0.5, 0.4784], ["N", 0.0, 0.8333, 0.4784], ["N", 1.0, 0.3333, 0.4784], ["Ga", 0.1667, 0.6667, 0.4362], ["Ga", 0.3333, 1.0, 0.4362], ["Ga", 0.1667, 0.1667, 0.4362], ["Ga", 0.3333, 0.5, 0.4362], ["Ga", 0.5, 0.8333, 0.4362], ["Ga", 0.5, 0.3333, 0.4362], ["Ga", 0.6667, 0.6667, 0.4362], ["Ga", 0.8333, 1.0, 0.4362], ["Ga", 0.6667, 0.1667, 0.4362], ["Ga", 0.8333, 0.5, 0.4362], ["Ga", 0.0, 0.8333, 0.4362], ["Ga", 1.0, 0.3333, 0.4362], ["N", 0.0, 0.5, 0.4225], ["N", 0.1667, 0.8333, 0.4225], ["N", 0.0, 0.0, 0.4225], ["N", 0.1667, 0.3333, 0.4225], ["N", 0.3333, 0.6667, 0.4225], ["N", 0.3333, 0.1667, 0.4225], ["N", 0.5, 0.5, 0.4225], ["N", 0.6667, 0.8333, 0.4225], ["N", 0.5, 0.0, 0.4225], ["N", 0.6667, 0.3333, 0.4225], ["N", 0.8333, 0.6667, 0.4225], ["N", 0.8333, 0.1667, 0.4225], ["Ga", 0.0, 0.5, 0.3803], ["Ga", 0.1667, 0.8333, 0.3803], ["Ga", 0.0, 0.0, 0.3803], ["Ga", 0.1667, 0.3333, 0.3803], ["Ga", 0.3333, 0.6667, 0.3803], ["Ga", 0.3333, 0.1667, 0.3803], ["Ga", 0.5, 0.5, 0.3803], ["Ga", 0.6667, 0.8333, 0.3803], ["Ga", 0.5, 0.0, 0.3803], ["Ga", 0.6667, 0.3333, 0.3803], ["Ga", 0.8333, 0.6667, 0.3803], ["Ga", 0.8333, 0.1667, 0.3803], ["N", 0.1667, 0.6667, 0.3666], ["N", 0.3333, 1.0, 0.3666], ["N", 0.1667, 0.1667, 0.3666], ["N", 0.3333, 0.5, 0.3666], ["N", 0.5, 0.8333, 0.3666], ["N", 0.5, 0.3333, 0.3666], ["N", 0.6667, 0.6667, 0.3666], ["N", 0.8333, 1.0, 0.3666], ["N", 0.6667, 0.1667, 0.3666], ["N", 0.8333, 0.5, 0.3666], ["N", 0.0, 0.8333, 0.3666], ["N", 1.0, 0.3333, 0.3666], ["H", 0.3333, 1.0, 0.3446], ["H", 0.1667, 0.1667, 0.3446], ["H", 0.3333, 0.5, 0.3446], ["H", 0.5, 0.8333, 0.3446], ["H", 0.6667, 0.6667, 0.3446], ["H", 0.6667, 0.1667, 0.3446], ["H", 0.8333, 0.5, 0.3446], ["H", 0.0, 0.8333, 0.3446], ["H", 1.0, 0.3333, 0.3446], ["Ga", 0.9997, 0.4956, 0.0007], ["Ga", 0.1672, 0.8347, 0.0113], ["Ga", 0.0042, 0.0044, 0.9973], ["Ga", 0.1676, 0.333, 0.9987], ["Ga", 0.3323, 0.6737, 0.9987], ["Ga", 0.3395, 0.1652, 0.9983], ["Ga", 0.5015, 0.4997, 0.9966], ["Ga", 0.6745, 0.8355, 0.0013], ["Ga", 0.5024, 0.996, 0.0083], ["Ga", 0.6707, 0.3392, 0.9986], ["Ga", 0.8406, 0.6668, 0.9976], ["Ga", 0.8378, 0.1638, 0.9973], ["N", 0.1667, 0.6666, 0.0155], ["N", 0.3373, 0.0002, 0.0159], ["N", 0.1727, 0.1664, 0.0129], ["N", 0.3359, 0.5058, 0.0118], ["N", 0.5036, 0.8306, 0.0153], ["N", 0.5022, 0.3352, 0.013], ["N", 0.671, 0.6642, 0.0124], ["N", 0.8393, 0.0026, 0.0142], ["N", 0.6693, 0.1672, 0.0125], ["N", 0.8366, 0.5005, 0.0142], ["N", 0.0011, 0.8374, 0.0142], ["N", 0.9996, 0.3292, 0.0139], ["Ga", 0.1666, 0.6633, 0.0572], ["Ga", 0.3349, 0.0032, 0.0582], ["Ga", 0.1669, 0.1665, 0.0547], ["Ga", 0.334, 0.5, 0.0543], ["Ga", 0.5004, 0.8305, 0.057], ["Ga", 0.5006, 0.3346, 0.0548], ["Ga", 0.6666, 0.6648, 0.0547], ["Ga", 0.8347, 0.0014, 0.0555], ["Ga", 0.6705, 0.1701, 0.0557], ["Ga", 0.8338, 0.5005, 0.0555], ["Ga", 0.9957, 0.8339, 0.0565], ["Ga", 0.0001, 0.3319, 0.0553], ["N", 0.0, 0.5, 0.0697], ["N", 0.1667, 0.8333, 0.0697], ["N", 0.0, 0.0, 0.0697], ["N", 0.1667, 0.3333, 0.0697], ["N", 0.3333, 0.6667, 0.0697], ["N", 0.3333, 0.1667, 0.0697], ["N", 0.5, 0.5, 0.0697], ["N", 0.6667, 0.8333, 0.0697], ["N", 0.5, 0.0, 0.0697], ["N", 0.6667, 0.3333, 0.0697], ["N", 0.8333, 0.6667, 0.0697], ["N", 0.8333, 0.1667, 0.0697], ["Ga", 0.0, 0.5, 0.1118], ["Ga", 0.1667, 0.8333, 0.1118], ["Ga", 0.0, 0.0, 0.1118], ["Ga", 0.1667, 0.3333, 0.1118], ["Ga", 0.3333, 0.6667, 0.1118], ["Ga", 0.3333, 0.1667, 0.1118], ["Ga", 0.5, 0.5, 0.1118], ["Ga", 0.6667, 0.8333, 0.1118], ["Ga", 0.5, 0.0, 0.1118], ["Ga", 0.6667, 0.3333, 0.1118], ["Ga", 0.8333, 0.6667, 0.1118], ["Ga", 0.8333, 0.1667, 0.1118], ["N", 0.1667, 0.6667, 0.1256], ["N", 0.3333, 1.0, 0.1256], ["N", 0.1667, 0.1667, 0.1256], ["N", 0.3333, 0.5, 0.1256], ["N", 0.5, 0.8333, 0.1256], ["N", 0.5, 0.3333, 0.1256], ["N", 0.6667, 0.6667, 0.1256], ["N", 0.8333, 1.0, 0.1256], ["N", 0.6667, 0.1667, 0.1256], ["N", 0.8333, 0.5, 0.1256], ["N", 0.0, 0.8333, 0.1256], ["N", 1.0, 0.3333, 0.1256], ["Ga", 0.1667, 0.6667, 0.1677], ["Ga", 0.3333, 1.0, 0.1677], ["Ga", 0.1667, 0.1667, 0.1677], ["Ga", 0.3333, 0.5, 0.1677], ["Ga", 0.5, 0.8333, 0.1677], ["Ga", 0.5, 0.3333, 0.1677], ["Ga", 0.6667, 0.6667, 0.1677], ["Ga", 0.8333, 1.0, 0.1677], ["Ga", 0.6667, 0.1667, 0.1677], ["Ga", 0.8333, 0.5, 0.1677], ["Ga", 0.0, 0.8333, 0.1677], ["Ga", 1.0, 0.3333, 0.1677], ["N", 0.0, 0.5, 0.1815], ["N", 0.1667, 0.8333, 0.1815], ["N", 0.0, 0.0, 0.1815], ["N", 0.1667, 0.3333, 0.1815], ["N", 0.3333, 0.6667, 0.1815], ["N", 0.3333, 0.1667, 0.1815], ["N", 0.5, 0.5, 0.1815], ["N", 0.6667, 0.8333, 0.1815], ["N", 0.5, 0.0, 0.1815], ["N", 0.6667, 0.3333, 0.1815], ["N", 0.8333, 0.6667, 0.1815], ["N", 0.8333, 0.1667, 0.1815], ["Ga", 0.0, 0.5, 0.2236], ["Ga", 0.1667, 0.8333, 0.2236], ["Ga", 0.0, 0.0, 0.2236], ["Ga", 0.1667, 0.3333, 0.2236], ["Ga", 0.3333, 0.6667, 0.2236], ["Ga", 0.3333, 0.1667, 0.2236], ["Ga", 0.5, 0.5, 0.2236], ["Ga", 0.6667, 0.8333, 0.2236], ["Ga", 0.5, 0.0, 0.2236], ["Ga", 0.6667, 0.3333, 0.2236], ["Ga", 0.8333, 0.6667, 0.2236], ["Ga", 0.8333, 0.1667, 0.2236], ["N", 0.1667, 0.6667, 0.2374], ["N", 0.3333, 1.0, 0.2374], ["N", 0.1667, 0.1667, 0.2374], ["N", 0.3333, 0.5, 0.2374], ["N", 0.5, 0.8333, 0.2374], ["N", 0.5, 0.3333, 0.2374], ["N", 0.6667, 0.6667, 0.2374], ["N", 0.8333, 1.0, 0.2374], ["N", 0.6667, 0.1667, 0.2374], ["N", 0.8333, 0.5, 0.2374], ["N", 0.0, 0.8333, 0.2374], ["N", 1.0, 0.3333, 0.2374], ["H", 0.3333, 1.0, 0.2594], ["H", 0.1667, 0.1667, 0.2594], ["H", 0.3333, 0.5, 0.2594], ["H", 0.5, 0.8333, 0.2594], ["H", 0.6667, 0.6667, 0.2594], ["H", 0.6667, 0.1667, 0.2594], ["H", 0.8333, 0.5, 0.2594], ["H", 0.0, 0.8333, 0.2594], ["H", 1.0, 0.3333, 0.2594], ["O", 0.6319, 0.485, 0.7915], ["O", 0.5719, 0.2666, 0.8326], ["O", 0.0176, 0.6245, 0.7046], ["Zr", 0.95, 0.9109, 0.7876], ["O", 0.8183, 0.2264, 0.8369], ["O", 0.4536, 0.9567, 0.6446], ["O", 0.52, 0.514, 0.6443], ["O", 0.3604, 0.1336, 0.9609], ["O", 0.838, 0.6582, 0.6423], ["O", 0.3865, 0.3135, 0.757], ["Zr", 0.766, 0.7701, 0.866], ["La", 0.3962, 0.2837, 0.8042], ["O", 0.1969, 0.9112, 0.7126], ["O", 0.328, 0.1898, 0.6445], ["Zr", 0.3753, 0.8495, 0.8723], ["O", 0.7966, 0.4159, 0.7343], ["La", 0.5698, 0.5071, 0.7358], ["La", 0.8507, 0.4403, 0.6756], ["O", 0.4846, 0.6266, 0.7626], ["O", 0.5735, 0.9926, 0.8582], ["O", 0.3235, 0.6525, 0.6477], ["O", 0.0337, 0.5307, 0.645], ["La", 0.2647, 0.5745, 0.7904], ["O", 0.7351, 0.7679, 0.9104], ["Zr", 0.4972, 0.3346, 0.6673], ["Zr", 0.0005, 0.4782, 0.7412], ["O", 0.7413, 0.1515, 0.7769], ["O", 0.7604, 0.2599, 0.9015], ["O", 0.3111, 0.2341, 0.8586], ["La", 0.5657, 0.0201, 0.8102], ["O", 0.7969, 0.5894, 0.8693], ["O", 0.5204, 0.3213, 0.9037], ["La", 0.2792, 0.1542, 0.724], ["O", 0.4261, 0.0383, 0.8976], ["O", 0.2009, 0.6403, 0.7458], ["Zr", 0.9402, 0.2596, 0.8015], ["O", 0.0353, 0.6772, 0.8325], ["O", 0.9663, 0.5714, 0.9102], ["La", 0.6256, 0.1783, 0.7372], ["O", 0.3308, 0.8256, 0.788], ["La", 0.7337, 0.5127, 0.9236], ["O", 0.3852, 0.3839, 0.6971], ["Zr", 0.0108, 0.7026, 0.8745], ["O", 0.9931, 0.871, 0.874], ["Zr", 0.1899, 0.8469, 0.8126], ["Zr", 0.294, 0.8633, 0.7458], ["La", 0.5873, 0.1309, 0.9355], ["O", 0.8217, 0.7638, 0.8187], ["O", 0.0455, 0.3158, 0.7583], ["Zr", 0.9698, 0.1733, 0.7261], ["O", 0.1299, 0.9975, 0.8138], ["O", 0.6181, 0.728, 0.7029], ["La", 0.1184, 0.7301, 0.9434], ["O", 0.888, 0.6728, 0.9602], ["O", 0.9422, 0.0749, 0.8037], ["La", 0.0107, 0.353, 0.9271], ["O", 0.1322, 0.2859, 0.6411], ["O", 0.4021, 0.4927, 0.8115], ["O", 0.6522, 0.3266, 0.6436], ["O", 0.6108, 0.8438, 0.7966], ["O", 0.0863, 0.8272, 0.7713], ["La", 0.3115, 0.282, 0.9312], ["La", 0.63, 0.9669, 0.6711], ["La", 0.3277, 0.5126, 0.86], ["O", 0.4633, 0.905, 0.7223], ["O", 0.6843, 0.5173, 0.69], ["O", 0.0084, 0.3667, 0.7056], ["O", 0.6593, 0.979, 0.9134], ["O", 0.6893, 0.3462, 0.9599], ["O", 0.1049, 0.179, 0.6965], ["O", 0.9427, 0.133, 0.9021], ["La", 0.2253, 0.4397, 0.6759], ["O", 0.7678, 0.0807, 0.7157], ["La", 0.214, 0.7732, 0.6693], ["O", 0.8307, 0.1515, 0.9579], ["La", 0.0593, 0.1, 0.8514], ["O", 0.3397, 0.7421, 0.962], ["O", 0.8139, 0.9662, 0.8584], ["La", 0.492, 0.693, 0.9331], ["O", 0.8966, 0.864, 0.6834], ["Zr", 0.4596, 0.1897, 0.8695], ["O", 0.1425, 0.8848, 0.6406], ["O", 0.1969, 0.791, 0.8957], ["La", 0.7954, 0.4767, 0.8201], ["La", 0.0592, 0.0464, 0.6561], ["O", 0.9953, 0.0195, 0.7464], ["O", 0.6713, 0.8514, 0.9628], ["La", 0.9476, 0.7781, 0.7237], ["Zr", 0.7617, 0.1079, 0.8766], ["O", 0.9852, 0.9907, 0.9585], ["O", 0.5005, 0.2183, 0.7011], ["O", 0.0447, 0.5142, 0.9631], ["O", 0.2944, 0.7031, 0.8393], ["O", 0.162, 0.3177, 0.9602], ["O", 0.34, 0.9817, 0.84], ["O", 0.1209, 0.348, 0.8254], ["O", 0.7799, 0.7548, 0.7615], ["O", 0.5796, 0.6501, 0.8482], ["Zr", 0.7027, 0.6874, 0.6669], ["Zr", 0.8283, 0.9721, 0.933], ["O", 0.417, 0.7128, 0.8905], ["O", 0.2389, 0.4156, 0.9046], ["O", 0.4961, 0.494, 0.9565], ["O", 0.9664, 0.4592, 0.7875], ["Zr", 0.6097, 0.6608, 0.803], ["La", 0.6344, 0.8532, 0.7452], ["O", 0.4044, 0.0662, 0.7614], ["O", 0.679, 0.8269, 0.6414], ["O", 0.8099, 0.1369, 0.6455]]}, "definitions": "The barrier for holes is the channel's valence edge less the insulator's, and that for electrons is the insulator's conduction edge less the channel's. By our own rule, the glass's valence edge passes over one filled level for every 20 anions, which in oxides usually puts it 0.2 to 0.7 eV under the highest, and with nitrogen can put it further. Its conduction edge passes over up to as many empty levels that are spread over fewer than ten atoms.", "run_times": ["r²SCAN and HSE06 on the channel's crystal (4 atoms): 11 s on 16 vCPUs (Intel Xeon).", "melt, quench and vibrations of the glass with PET-MAD, 6 runs (100 atoms): 2,197 to 2,716 s each on 4 vCPUs (AMD EPYC).", "r²SCAN relaxation of the glass in the DFT code, 6 runs (100 atoms): 167 to 1,066 s each on 16 vCPUs (AMD EPYC, Intel Xeon).", "levels of the glass in the DFT code, once with HSE06 and twice with dielectric-dependent PBE0, 6 runs (100 atoms): 274 to 711 s each on 16 vCPUs (AMD EPYC, Intel Xeon).", "melt and quench of the insulator on the channel with PET-MAD, 10 runs (277 atoms): 741 to 1,752 s each on 16 vCPUs (AMD EPYC, Intel Xeon).", "r²SCAN relaxation of the stack in the DFT code, 10 runs (367 atoms): 676 to 1,892 s each on 16 vCPUs (Intel Xeon)."]}